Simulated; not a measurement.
{"formula": "CeO2", "space_group": "Fm-3m", "property": "relaxed structure and ground state", "method": {"name": "optB88-vdW", "program": "VASP 6.6.1", "in_general": "The crystal is relaxed with density functional theory in VASP, a plane-wave PAW code, using optB88-vdW, a nonlocal van der Waals functional, with spin. DFT starts from a learned potential's guess (PET-MAD or PET-OMat) where that lies near the starting structure, and from the starting structure too where the guess goes far. A few collinear magnetic orders are tried wherever a moment survives, and the relaxation keeps the starting symmetry unless such an order lowers it. All this is at 0 K, for perfectly ordered crystals, without zero-point energy, spin–orbit coupling or a Hubbard U. VASP gives the energies, forces and stresses, and our own optimiser moves the atoms and the cell, with the stress corrected for the finite cutoff."}, "values": {"volume_Å3_per_atom": 13.6, "density_g_per_cm3": 7.01, "formation_energy_eV_per_atom": -3.704, "band_gap_eV": 1.82, "least_direct_gap_eV": 1.9, "magnetic_order": "none"}, "structure": {"cell": {"a": 5.464}, "sites": [["Ce", "4a", 0, 0, 0], ["O", "8c", 0.25, 0.25, 0.25]], "relaxed_in": "optB88-vdW", "starting_structure": "a measured one from the Crystallography Open Database", "before_relaxation": {"space_group": "Fm-3m", "cell": {"a": 5.41}, "sites": [["Ce", "4a", 0, 0, 0], ["O", "8c", 0.25, 0.25, 0.25]]}}, "measured": ["Measured at 295 K: a = 5.410 Å (Artini et al., Inorganic Chemistry, 2015; COD 4343161). The relaxed volume is 3.0% larger."], "notes_on_the_results": {"notes": ["Relaxed CeO₂: space group Fm-3m, 3 atoms in the primitive cell, 13.60 Å³ per atom, 7.01 g/cm³", "Neighbours: Ce has 8 O at 2.37 Å [CeO₈ cube]. O has 4 Ce at 2.37 Å. The shortest Ce–Ce distance is 3.86 Å.", "Formation energy: −3.704 eV per atom, from fcc Ce (space group Fm-3m) and O₂ molecules.", "Magnetism: no moments survive from a start with parallel spins.", "Band gap (optB88-vdW): 1.82 eV, indirect, from a point near k = (0.55, 0.55, 0) to L. The least direct gap is 1.90 eV, at a point near k = (0.56, 0.56, 0). Here k is in the reciprocal axes of the conventional cell."]}, "run_times": {"this_calculation": ["VASP, optB88-vdW single point, 2 runs (3 atoms): 14 s (5×5×5 k-mesh, spin-polarised, light settings) and 22 s (8×8×8 k-mesh) on 16 vCPUs.", "The learned potential PET-OMat, finite-difference Hessian to precondition DFT's relaxation (3 atoms): 7 s on 4 vCPUs (AMD EPYC).", "VASP, optB88-vdW relaxation (3 atoms, 5×5×5 k-mesh, 3 steps): 26 s on 16 vCPUs (AMD EPYC).", "VASP, optB88-vdW single point with band energies (3 atoms, 6×6×6 k-mesh, bands at 91 k-points): 30 s on 16 vCPUs (AMD EPYC).", "Together these used 25 vCPU-minutes."]}}